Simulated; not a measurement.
{"formula": "Ba2InSbTe5", "space_group": "Cmc2_1", "property": "relaxed structure and formation energy", "method": {"name": "r²SCAN+rVV10", "program": "dft"}, "notes": ["A learned potential took the relaxation's first steps, and DFT finished it. No distortion of lower symmetry was looked for, except any that an order of spins or orbitals brings, so the crystal may be unstable against one.", "The values with spin–orbit coupling rest on a further run, with no atom moved. All the others leave it out.", "The hull is built from a list of measured and predicted phases of these elements, in the same method. Most of those were relaxed by a learned potential and then loosely by DFT, which in a few left the potential's cell as it was.", "A label such as Ba1 counts that element's sites, in the structure's order.", "The formation energy is relative to bcc Ba, fcc In, rhombohedral Sb and trigonal Te.", "Without spin–orbit coupling, a narrow gap in r²SCAN+rVV10 of a compound of Sb, Te, Hg or Tl can be too wide as well as too narrow."], "structure": {"cell": {"a": 4.576, "b": 20.415, "c": 13.982}, "sites": [["Ba", "4a", 0, 0.1132, 0], ["Ba", "4a", 0, 0.1286, 0.3772], ["In", "4a", 0, 0.4356, 0.243], ["Sb", "4a", 0, 0.216, 0.6657], ["Te", "4a", 0, 0.0475, 0.6273], ["Te", "4a", 0, 0.2826, 0.0229], ["Te", "4a", 0, 0.3068, 0.3228], ["Te", "4a", 0, 0.355, 0.6866], ["Te", "4a", 0, 0.4966, 0.9138]], "relaxed_in": "r²SCAN+rVV10", "before_relaxation": {"source": "a calculated one from the Alexandria database", "space_group": "Cmc2_1", "cell": {"a": 4.625, "b": 20.784, "c": 14.107}, "sites": [["Ba", "4a", 0, 0.1132, 0], ["Ba", "4a", 0, 0.1282, 0.3756], ["In", "4a", 0, 0.4349, 0.2405], ["Sb", "4a", 0, 0.2153, 0.6634], ["Te", "4a", 0, 0.0496, 0.6232], ["Te", "4a", 0, 0.2813, 0.02], ["Te", "4a", 0, 0.3068, 0.3196], ["Te", "4a", 0, 0.3537, 0.6856], ["Te", "4a", 0, 0.4973, 0.9117]]}}, "values": {"formation_energy_eV_per_atom": -1.129, "energy_above_hull_meV_per_atom": 0, "cohesive_energy_eV_per_atom": 3.62, "band_gap_eV": 0.91, "gap_is_direct": false, "least_direct_gap_eV": 1.2, "density_g_per_cm3": 5.84, "volume_Å3_per_atom": 36.28, "magnetic_order": "none", "formation_energy_with_spin_orbit_eV_per_atom": -1.122, "band_gap_with_spin_orbit_eV": 0.85, "least_direct_gap_with_spin_orbit_eV": 1.05, "dimensions_of_bonding": 3, "is_polar": true, "nearest_neighbours_Å": {"In–Te": 2.76, "Sb–Te": 2.85, "Ba–Te": 3.47}, "neighbours": {"Ba1 and Ba2": "8 Te at 3.47 to 3.87 Å", "In": "4 Te (1 at 2.76, 2 at 2.82 and 1 at 2.86 Å) [InTe₄ tetrahedron, angles 97 to 116°]", "Sb": "6 Te at 2.85 to 3.48 Å [SbTe₆ octahedron, uneven bonds, angles 85 to 98°]", "Te1": "2 In at 2.82 Å (108° apart), 1 Sb at 3.48 Å and 2 Ba at 3.73 and 3.87 Å", "Te2": "2 Sb at 3.04 Å (98° apart) and 3 Ba (1 at 3.47 and 2 at 3.56 Å)", "Te3": "1 In at 2.86 Å, 2 Sb at 3.21 Å and 3 Ba (1 at 3.72 and 2 at 3.75 Å)", "Te4": "1 Sb at 2.85 Å and 4 Ba at 3.53 Å", "Te5": "1 In at 2.76 Å and 4 Ba (2 at 3.47 and 2 at 3.51 Å)"}, "shortest_distances_of_other_pairs_Å": {"In–Sb": 4.0}, "lowest_mixture_of_other_formulas": [{"formula": "BaSbTe3", "space_group": "P2_12_12_1", "share_of_atoms": 0.417, "formation_energy_eV_per_atom": -0.937, "structure_is_from": "the Materials Project"}, {"formula": "BaIn2Te4", "space_group": "Cccm", "share_of_atoms": 0.389, "formation_energy_eV_per_atom": -0.959, "structure_is_from": "the Materials Project"}, {"formula": "BaTe", "space_group": "Fm-3m", "share_of_atoms": 0.167, "formation_energy_eV_per_atom": -2.114, "structure_is_from": "the Materials Project"}, {"formula": "Sb", "share_of_atoms": 0.028}], "energy_above_that_mixture_meV_per_atom": -14}, "measured": ["Measured on Ba2InSbTe5 (orthorhombic): density 6 g/cm³ (153 K, calculated from X-ray cell).", "Measured on Ba2InSbTe5 (Pnma): volume 35.34 Å³/atom (153 K, diffraction)."], "notes_on_the_results": {"notes": ["Through its 8 Te, Ba1 shares faces with 3 Ba, edges with 3 Ba, 2 In and 3 Sb, and corners with 4 Ba, 2 In and 3 Sb. Through its 8 Te, Ba2 shares faces with 3 Ba and 1 Sb, edges with 3 Ba and 2 Sb, and corners with 4 Ba, 5 In and 2 Sb. Through its 4 Te, In shares edges with 2 Ba and 2 Sb, and corners with 7 Ba and 2 In (In–Te–In 108°). Through its 6 Te, Sb shares a face with 1 Ba, edges with 5 Ba, 2 In and 2 Sb, and corners with 5 Ba.", "Another structure of this formula, a measured one (COD 1562735) in space group Pnma, is level with the crystal, and has nearly the same volume.", "No moments survive from a start with parallel spins.", "The band gap is indirect, from a point near k = (0.26, 0.99, 0) to Γ. The least direct gap lies at Γ. Here k is in the reciprocal axes of the conventional cell."], "on_the_method": {"known_error": "On compounds with a large volume per atom in our tests, it missed measured formation enthalpies by 0.06 eV per atom and volumes by 1.7% on average. Its competing phases and elements may have used any of our builds. Put on one zero, their energies agreed within 0.13 meV per atom in nine of ten, but about one magnetic run in fifty ended in another state."}}, "run_times": {"relaxation_and_ground_state": ["The learned potential PET-MAD, first guess at the structure, which DFT may not use (18 atoms): 8 s on 4 vCPUs (AMD EPYC).", "r²SCAN+rVV10 single point, 2 runs (18 atoms, 20 k-points): 24 s and 58 s (spin-polarised) on 4 vCPUs (AMD EPYC).", "r²SCAN+rVV10 relaxation, 2 runs (18 atoms): 20 s (81 k-points, 2 steps) and 43 s (40 k-points, 9 steps) on 16 vCPUs (AMD EPYC).", "r²SCAN+rVV10 single point with band energies, 4 runs (18 atoms, 40 k-points): from 12 s (bands at 11 k-points) to 37 s (bands at 67 k-points) on 16 vCPUs (AMD EPYC), summing to 87 s.", "r²SCAN+rVV10+SOC single point with band energies (18 atoms, 20 k-points, bands at 10 k-points): 53 s on 16 vCPUs (AMD EPYC).", "Together these used 60 vCPU-minutes."]}}